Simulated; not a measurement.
{"film": "amorphous ZnSnO₃", "guest": "W", "method": "Plane-wave PAW r²SCAN, at Γ and 330 eV, with one added atom in a few amorphous cells. The cells were quenched by a learned potential, or built by bond switching with an assumed chemistry and annealed by one, and then relaxed by DFT.", "no_result": "At every charge that was tried, r²SCAN left an electron, a hole or a spin away from the guest in most of the cells. Its gap is too narrow, so that needn't be so in the real film.", "run_times": ["a relaxation of the film alone, in r²SCAN at the searches' cutoff, in the DFT code, 2 runs (105 atoms): 19 to 21 s each on 4 vCPUs (AMD EPYC).", "the guest's starting places, by geometry alone, 2 runs: 5 s each on 4 vCPUs (AMD EPYC 9755).", "relaxations with a learned potential, and not DFT, 24 runs (106 atoms): 6 to 28 s each on one shared H100.", "relaxations at each charge, in r²SCAN at the searches' cutoff, in the DFT code, 2 runs (106 atoms): 96 to 123 s each on one H100.", "the free atom in r²SCAN, in the DFT code (1 atoms): 44 s on 8 vCPUs (AMD EPYC).", "the free atom in r²SCAN+rVV10, in the DFT code (1 atoms): 45 s on 8 vCPUs (AMD EPYC).", "the free atom in PBEsol, in the DFT code (1 atoms): 18 s on 8 vCPUs (AMD EPYC).", "the free atom in HSE06, in the DFT code (1 atoms): 46 s on 8 vCPUs (AMD EPYC).", "the free atom in DD-PBE0, in the DFT code (1 atoms): 94 s on 8 vCPUs (Intel Xeon).", "the guest's own crystal, relaxed in r²SCAN, in the DFT code (1 atoms): 10 s on 8 vCPUs (AMD EPYC).", "the guest's own crystal, relaxed in r²SCAN+rVV10, in the DFT code (1 atoms): 9 s on 8 vCPUs (AMD EPYC).", "the guest's own crystal, relaxed in PBEsol, in the DFT code (1 atoms): 8 s on 8 vCPUs (AMD EPYC)."]}